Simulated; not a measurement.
{"formula": "Na4LiOsO6", "space_group": "C2/m", "property": "Mössbauer parameters", "of": {"nucleus": "189Os"}, "method": {"name": "r²SCAN", "program": "dft", "known_error": "These runs use the DFT code's usual PAW data, as the ground state did."}, "notes": ["The parameters are for atoms at rest. Velocities are for the γ ray of 36.2 keV. The coupling is eQVzz, for the ground level's tabulated quadrupole moment Q of +860 mb (Stone, IAEA, INDC(NDS)-0833, 2021).", "The hyperfine field rests on the calculated magnetic order, leaves out its orbital and dipolar parts, which can be as large, and isn't given as a value. It has hardly been tested at this nucleus, and may be several times off.", "The isomer shift is against a source of ¹⁸⁹Ir, from the density at the nucleus by a straight line that is fitted to the measured shifts of 5 sites. So few sites, none of them in an alloy, make the known error itself unsure, and three of them are complex ions, which we calculated in salts of our own choice. We haven't compared this nucleus's calculated couplings with measured ones.", "Spin–orbit coupling is left out, which can move the gradients at and beside Os. In our tests it moved some heavy elements' by next to nothing, and Bi's in Bi₂Se₃ by over half.", "The gradients are those of the magnetic state, whose order, uneven filling of the orbitals or slight distortion can give a site a gradient or an asymmetry that the structure's symmetry forbids.", "The gradient at Os depends on how its open d shell is filled, which spin–orbit coupling, left out here, can change. In our tests on four salts of Fe with nearly degenerate d orbitals, the splittings were mostly 1.6 to 3 times too large.", "The remaining notes are on the crystal's structure and ground state.", "The magnetic orders were compared without spin–orbit coupling, which is strong on Os, and can change which is lowest.", "r²SCAN can choose the wrong magnetic order, or give one to a crystal that really has none."], "caution": "The crystal's structure or ground state is in some doubt; see the notes after the results.", "values": {"sites": {"Os": {"isomer_shift_mm_per_s": -1.91, "quadrupole_coupling_mm_per_s": 7.03, "Vzz_1e21_V_per_m2": 9.87, "asymmetry": 0.57, "Vzz_axis": "towards a neighbouring O", "contact_hyperfine_field_T": null}}}, "structure": {"cell": {"a": 5.603, "b": 9.629, "c": 5.528, "beta": 114.81}, "sites": [["Na", "4g", 0, 0.3201, 0], ["Na", "4h", 0, 0.1689, 0.5], ["Li", "2a", 0, 0, 0], ["Os", "2d", 0, 0.5, 0.5], ["O", "4i", 0.3072, 0, 0.6993], ["O", "8j", 0.2318, 0.362, 0.7339]], "relaxed_in": "r²SCAN", "starting_structure": "a calculated one, made by putting other elements into a structure from the Materials Project or the Crystallography Open Database and relaxing it with the learned potential PET-OMat"}, "ground_state": {"method": "r²SCAN", "program": "dft", "energy_above_hull_meV_per_atom": 7, "magnetic_order": "antiferromagnetic"}, "notes_on_the_results": {"notes": ["At Os the calculation gives a contact hyperfine field of size 34.1 T.", "By Löwdin's projections in the DFT code, Os's d orbitals hold 5.48 electrons, and dxy + dx²−y² − (dxz + dyz)/2 − dz² is +0.39, with z along the axis of Vzz. These counts move charge from anions to cations, so they compare only between sites with like neighbours, and to about 0.03 electron. A positive imbalance makes Vzz more positive, but uneven p orbitals, which aren't counted, often outweigh it.", "The remaining notes are on the crystal's structure and ground state.", "Without a U, the gap in r²SCAN of a compound with moments on an open d shell can be several times too narrow."]}, "run_times": {"this_property": ["r²SCAN single point with electric field gradients (24 atoms, 150 k-points, spin-polarised): 55 s on 4 vCPUs (Intel Xeon).", "r²SCAN single point (24 atoms, 150 k-points, spin-polarised): 64 s on 16 vCPUs (Intel Xeon).", "Together these used 21 vCPU-minutes."]}}